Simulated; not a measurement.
{"formula": "Fe3Pt", "space_group": "Pm-3m", "property": "vacancy", "of": {"defect": "Pt vacancy", "charge": 0}, "method": {"name": "r²SCAN supercell, relaxed in a fixed cell", "program": "dft", "known_error": "In 25 pure metals the vacancy's energy was 0.3 eV from the measured one on average and up to 1.1 eV off; no alloy or metallic compound was checked, and of magnetic compounds only two oxides, whose O vacancies were 0.3 and 0.9 eV too high."}, "notes": ["It is in a ferromagnetic supercell of 64 atoms that repeats every 10.6 Å.", "In the compound the chemical potential of Pt is at most its element's, and wherever it is lower, the vacancy costs less by as much.", "The values leave out spin–orbit coupling.", "The remaining notes are on the crystal's structure and ground state.", "A real form can lie above another if it is made at high pressure or temperature. DFT can also misrank two forms, as r²SCAN puts rutile above anatase, and hcp Co above bcc.", "r²SCAN puts the magnetic metals Cr, Fe and Co too low in energy beside many of their compounds, so one that has been made can seem unstable, most of all where that element is among its competing phases.", "r²SCAN can give a metal moments that are too large, or that the real one lacks, and can choose the wrong order."], "caution": "Some of these results are doubtful; see the notes after them.", "values": {"formation_energy_with_its_atom_put_in_its_element_eV": 3.03, "the_same_with_no_atom_moved_eV": 3.24, "element_as": "fcc Pt (space group Fm-3m)", "change_of_net_moment_muB": -0.2}, "structure": {"cell": {"a": 3.746}, "sites": [["Fe", "3c", 0, 0.5, 0.5], ["Pt", "1a", 0, 0, 0]], "relaxed_in": "r²SCAN", "starting_structure": "a measured one from the Crystallography Open Database"}, "ground_state": {"method": "r²SCAN", "program": "dft", "energy_above_hull_meV_per_atom": 52, "magnetic_order": "ferromagnetic"}, "notes_on_the_results": {"notes": ["Relaxing moves the nearest atoms: 12 Fe by 0.06 Å inwards on average.", "A learned potential (PET-OMat) gave DFT its first guess. It finds the crystal itself ready to distort, which may be its own error, so it didn't look for other minima, and one may be lower.", "The remaining notes are on the crystal's structure and ground state.", "The crystal lies 52 meV per atom above another structure of this formula, one from Alexandria in space group Pm-3n."]}, "run_times": {"this_property": ["The learned potential PET-OMat, relaxations of a supercell with a vacancy (63 atoms, 1 defect position): 20 s on 16 vCPUs (Intel Xeon).", "r²SCAN relaxation in a fixed cell, 2 runs (3×3×3 k-mesh, spin-polarised, 4 steps): 36 s (64 atoms) and 40 s (63 atoms) on 16 vCPUs (AMD EPYC).", "r²SCAN single point, 2 runs (4 atoms, spin-polarised): 6 s (432 k-points) and 11 s (3,456 k-points) on 4 vCPUs (AMD EPYC).", "r²SCAN single point, 2 runs (63 atoms, spin-polarised): 33 s (3×3×3 k-mesh) and 95 s (6×6×6 k-mesh) on 16 vCPUs (AMD EPYC).", "Together these used 61 vCPU-minutes.", "Its runs, timed or not, include those on the perfect crystal, but not any shared ones behind its element's energy."]}}